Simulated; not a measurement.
{"property": "adsorption energy", "adsorbate": "H", "adsorbate_name": "hydrogen atom", "adsorbate_formula": "H", "surface": "bare β-Ga₂O₃(010)", "series": ["Adsorption of single atoms on bare β-Ga₂O₃(010), changing the element", "Adsorption of H on bare oxides, changing the oxide", "Adsorption of H on β-Ga₂O₃(010), changing how the surface is ended"], "definition": "The energy of the slab with one adsorbate, less those of the relaxed clean slab and the free adsorbate, so that a negative one means binding. It has no zero-point, thermal or spin–orbit term.", "method": "Plane-wave PAW DFT, with a dipole correction and Gaussian smearing of 0.01 eV, extrapolated to none. r²SCAN+rVV10 relaxed the slabs at a cutoff of 570 eV with the Γ point. rev-vdW-DF2, RPBE-D3 and HSE06-D3 are self-consistent single points on those structures, at 510 eV. D3 is the dftd3 library's, with zero damping for RPBE and Becke–Johnson damping for HSE06. The free adsorbate is in a box, at Γ. The DFT code's cutoffs are the middle of a smooth edge, and its single points have its search for lower electronic states. Its runs with the adsorbate are spin-polarised, with the total moment held. This state may have a partly filled band, so it and the clean slab also had single points with a Γ-centred 3×3 mesh, with a free moment, which ended at 0.1 μB. Those raise its energy in r²SCAN+rVV10 by 0.27 eV (10% of the first value), and give the values here. A rise from filling a band belongs to this coverage, and would be smaller for a more dilute adsorbate. The structures were relaxed on the first mesh, from which the levels, moments and other properties come too. The lowest few structures were ranked again on the denser mesh, which gives the other relaxed structures' energies.", "slab": "The slab was cut from the bulk crystal, with 6 planes, of which the lowest 2 are held. Its back is bare and relaxed. Its cell has 48 Ga and 72 O, and one adsorbate on one side, which is 0.73 per nm².", "search": "The learned potential PET-MAD with D3 proposed poses from 64 starts and 8 further moves. DFT took a few steps in 10 trials, and went on to relax 2. The search didn't look for reactions with the surface or for sites beneath it, which may lie lower. Starts were put in contact, so a barrier may lie between the gas and a structure here.", "known_errors": "Against 25 measured energies of small molecules on bare MgO, TiO₂ and ZnO, r²SCAN+rVV10 passed our check. It missed them by 0.12 eV on average (20% of their mean), always binding too strongly, and changes between like cases by 0.08 eV (23%). The other methods' errors in the energies were 9% in rev-vdW-DF2, 17% in RPBE-D3, 24% in HSE06-D3 and 19% in ωB97M-V. None of those adsorbates was a radical or a reactive fragment, so this case counts as unchecked. In 76 adsorptions of molecules on silicon and, less often, its oxide and nitride, mostly weak ones, the mean differences from our values corrected to CCSD(T) were 8% (0.05 eV) for r²SCAN+rVV10, 10% for rev-vdW-DF2, 12% for ωB97M-V, 15% for RPBE-D3 and 17% for HSE06-D3. In 70 random cases, two searches that were at least as thorough as this one differed by over 0.05 eV in five (by up to 1.2 eV, or about 50%), and in a sixth only one of them found a minimum with the molecule whole. So a lower structure is missed in a few per cent or more. In 25 cases, 1.3 to 2 times the area moved the energy by 0.02 eV on average (1%), and 0.19 at most. In 27 cases on nine crystalline faces, a slab half as thick again moved it by 0.01 eV on average (1%) and 0.08 at most, but on rutile TiO₂(110) the thickness moved it by up to 0.3 eV (12%).", "notes": ["The energies here count from a higher, metastable form."], "doubts": ["Some of these results are doubtful; see the notes after them."], "adsorption_energy_eV": {"r²SCAN+rVV10": -2.49, "rev-vdW-DF2": -2.89, "RPBE-D3": -2.57, "HSE06-D3": null}, "why_null": {"HSE06-D3": "It was run only on the first mesh, which is too coarse for this state."}, "agreement": "The 3 functionals agree on the sign. They span 0.40 eV, or 16% of r²SCAN+rVV10's value.", "the_same_from_half_of_H2_eV": {"r²SCAN+rVV10": -0.15, "rev-vdW-DF2": -0.46, "RPBE-D3": -0.28, "HSE06-D3": null}, "energy_from_the_free_adsorbate_on_the_first_mesh_which_is_too_coarse_eV": {"r²SCAN+rVV10": -2.76, "rev-vdW-DF2": -3.16, "RPBE-D3": -2.84, "HSE06-D3": -2.56}, "in_r²SCAN+rVV10": {"geometry": {"about": "A bond here is a distance within 0.4 Å of the sum of two covalent radii, or 0.3 Å with H.", "binding": "It is bonded to 1 O of the surface.", "bonds_to_the_surface": {"adsorbate H to surface O (which had bonds to 2 Ga)": {"ang": [1.05], "bond_index_ICOBI": [0.6]}}, "height_of_its_lowest_H_over_the_outermost_O_ang": 0.18, "largest_move_in_the_slab_but_for_H_ang": {"O": 0.2}, "shortest_distance_to_its_periodic_images_ang": 11.59}, "parts_of_the_energy_on_the_first_mesh_eV": {"straining_the_slab": 0.85, "joining_the_two_in_those_shapes": -3.61}, "rVV10's_term_within_the_whole_eV": -0.05, "bader_charges_e": {"net_on_the_adsorbate's_atoms": 0.63, "at_its_closest_bonds_before_and_after": {"surface O (which had bonds to 2 Ga)": [-1.23, -1.27]}}, "shift_of_the_vacuum_level_on_adsorption_eV": -0.44, "moments_muB": {"free_adsorbate": 1.0, "clean_slab": 0.0, "slab_with_the_adsorbate": 1.0, "of_which_on_the_adsorbate_by_hirshfeld": 0.0, "largest_on_an_atom_of_the_slab": {"Ga": 0.05}}, "vibrations": {"about": "Harmonic and unscaled. The slab is fixed. Modes against the surface are rough, and those under 100 cm⁻¹ aren't listed.", "adsorbed_per_cm": [2150, 1396, 1065], "change_of_zero_point_energy_on_adsorption_eV": 0.29}, "other_relaxed_structures": [{"binding": "It is bonded to 1 O of the surface.", "closest_bonds": ["adsorbate H to surface O (which had bonds to 2 Ga), 1.05 Å"], "energy_from_the_same_zero_eV": -2.41}], "structure": {"about": "In Å, from the slab's nearest atom, with z along the outward normal.", "cell_ang": [[11.595, 0.0, 0.0], [-2.913, 11.854, 0.0], [0.0, 0.0, 25.0]], "adsorbate": ["H -1.03 0.08 0.18"], "nearest_atoms_of_the_slab": ["O 0.00 0.00 0.00", "O -2.49 0.18 0.00", "Ga 0.20 1.12 -1.55", "Ga 0.25 -1.82 -0.40", "Ga -2.71 -0.91 -1.50", "Ga -2.77 1.94 -0.39", "O -1.18 -1.98 -1.63", "O -1.33 2.16 -1.65", "O 0.13 0.10 -3.09", "O -2.64 0.08 -3.08", "O 1.55 -1.83 -1.70", "O 0.15 -3.62 0.00", "O 1.73 2.09 -1.70"]}}, "orbital_levels_from_the_vacuum_eV": {"about": "A thin slab's edges differ from a thick crystal's, and may be those of either face. An empty level within 1.2 eV of the vacuum is left out.", "r²SCAN+rVV10": {"clean_slab_over_the_whole_zone": {"highest_filled": -6.41, "lowest_empty": -4.49}, "free_adsorbate": {"highest_filled": -7.98}, "with_the_adsorbate_on_the_mesh": {"highest_filled": -4.4, "lowest_empty": -4.32, "shares_of_those_on_the_adsorbate": [0.01, 0.01]}}, "HSE06": {"clean_slab_over_the_whole_zone": {"highest_filled": -7.19, "lowest_empty": -4.08}, "free_adsorbate": {"highest_filled": -8.71}, "with_the_adsorbate_on_the_mesh": {"highest_filled": -4.14, "lowest_empty": -3.93, "shares_of_those_on_the_adsorbate": [0.01, 0.01]}}}, "notes_on_the_results": {"doubts": ["In HSE06, the DFT code gave the warning gap_may_close for the slab with the adsorbate.", "Its unpaired spin is spread over the slab in r²SCAN+rVV10. A self-trapped state, which could be lower, above all in a hybrid, wasn't searched for.", "With the adsorbate the slab has little or no gap in r²SCAN+rVV10, so the energy may depend more than usual on the cell, the mesh and the functional."]}, "runs_below": "They are those on the slab with its adsorbate, and any that ran out of memory. The references' had like inputs, and are left out with their warnings. The first steps were stopped after six on purpose, which the DFT code can call a failure.", "run_times": ["search for poses with the learned potential PET-MAD-S 1.6.0 and D3 (121 atoms): 578 s on 16 vCPUs (AMD EPYC).", "r²SCAN+rVV10 first steps from several poses in the DFT code, 3 runs (121 atoms): 367 to 731 s each on 8 vCPUs (AMD EPYC, Intel Xeon).", "r²SCAN+rVV10 relaxation (121 atoms): 79 s on 8 vCPUs (AMD EPYC).", "r²SCAN+rVV10 forces at displaced structures, for vibrations, in the DFT code (121 atoms): 439 s on 8 vCPUs (AMD EPYC).", "r²SCAN+rVV10 single point, 2 runs (121 atoms): 193 to 355 s each on 8 vCPUs (AMD EPYC).", "rev-vdW-DF2 and RPBE single points (121 atoms): 199 s on 8 vCPUs (AMD EPYC).", "HSE06 single point (121 atoms): 19 s on one H200.", "r²SCAN+rVV10 single point, 2 runs (121 atoms): 247 to 470 s each on 32 vCPUs (AMD EPYC, Intel Xeon).", "rev-vdW-DF2 single point (121 atoms): 210 s on 32 vCPUs (Intel Xeon).", "RPBE single point (121 atoms): 430 s on 32 vCPUs (Intel Xeon)."]}